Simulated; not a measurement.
{"formula": "NbNi6Ge", "space_group": "P-6m2", "property": "relaxed structure and formation energy", "method": {"name": "r²SCAN", "program": "dft", "known_error": "On alloys and other crystals with few anions or none in our tests, it missed measured formation enthalpies by 0.05 eV per atom and volumes by 1.5% on average. Its competing phases and elements may have used any of our builds. Put on one zero, their energies agreed within 0.13 meV per atom in nine of ten, but about one magnetic run in fifty ended in another state."}, "notes": ["A learned potential took the relaxation's first steps, and DFT finished it. No distortion of lower symmetry was looked for, except any that an order of spins or orbitals brings, so the crystal may be unstable against one.", "The hull is built from a list of measured and predicted phases of these elements, in the same method. Most of those were relaxed by a learned potential and then loosely by DFT, which in a few left the potential's cell as it was.", "In our tests the cohesive energies of 22 transition metals missed by 0.4 eV per atom on average, and a compound carries its elements' errors in proportion.", "The states at the Fermi level are averaged over about 0.1 eV.", "A label such as Ni1 counts that element's sites, in the structure's order.", "The formation energy is relative to bcc Nb, ferromagnetic fcc Ni and diamond Ge.", "Our list of phases has no other structure of this formula, so none was compared."], "values": {"formation_energy_eV_per_atom": -0.175, "energy_above_hull_meV_per_atom": 88, "cohesive_energy_eV_per_atom": 4.95, "band_gap_eV": 0.0, "states_at_fermi_level_per_eV_per_atom": 0.35, "unenhanced_sommerfeld_coefficient_mJ_per_K2_per_mol_of_atoms": 0.84, "density_g_per_cm3": 9.31, "volume_Å3_per_atom": 11.54, "magnetic_order": "none", "dimensions_of_bonding": 3, "is_polar": false, "nearest_neighbours_Å": {"Ni–Ni": 2.45, "Nb–Ni": 2.53, "Ni–Ge": 2.53}, "neighbours": {"Nb": "12 Ni (6 at 2.53 and 6 at 2.57 Å) [anticuboctahedron]", "Ni1": "8 Ni (6 at 2.52 and 2 at 2.55 Å), 2 Nb at 2.53 Å and 2 Ge at 2.54 Å [anticuboctahedron]", "Ni2": "8 Ni (2 at 2.45, 4 at 2.52 and 2 at 2.62 Å), 2 Ge at 2.53 Å and 2 Nb at 2.57 Å [anticuboctahedron]", "Ge": "12 Ni (6 at 2.53 and 6 at 2.54 Å) [anticuboctahedron]"}, "shortest_distances_of_other_pairs_Å": {"Nb–Ge": 3.59}, "lowest_mixture_of_other_formulas": [{"formula": "Ni3Ge", "space_group": "Pm-3m", "share_of_atoms": 0.5, "formation_energy_eV_per_atom": -0.244, "structure_is_from": "the Materials Project"}, {"formula": "NbNi3", "space_group": "Pmmn", "share_of_atoms": 0.5, "formation_energy_eV_per_atom": -0.281, "structure_is_from": "the Materials Project"}], "energy_above_that_mixture_meV_per_atom": 88}, "structure": {"cell": {"a": 5.069, "c": 4.15}, "sites": [["Nb", "1a", 0, 0, 0], ["Ni", "3j", 0.5011, 0.4989, 0], ["Ni", "3k", 0.828, 0.172, 0.5], ["Ge", "1d", "1/3", "2/3", 0.5]], "relaxed_in": "r²SCAN", "before_relaxation": {"source": "a calculated one from the Alexandria database", "space_group": "P-6m2", "cell": {"a": 5.135, "c": 4.197}, "sites": [["Nb", "1a", 0, 0, 0], ["Ni", "3j", 0.5009, 0.4991, 0], ["Ni", "3k", 0.8281, 0.1719, 0.5], ["Ge", "1d", "1/3", "2/3", 0.5]]}}, "notes_on_the_results": {"notes": ["No lower state came from starting with parallel spins."]}, "run_times": {"relaxation_and_ground_state": ["The learned potential PET-OMat, first guess at the structure, which DFT may not use (8 atoms): 7 s on 4 vCPUs (Intel Xeon).", "r²SCAN single point, 5 runs (8 atoms): from 11 s (441 k-points, light settings) to 20 s (441 k-points, spin-polarised, light settings) on 4 vCPUs (Intel Xeon), summing to 78 s.", "r²SCAN relaxation (8 atoms, 576 k-points, 5 steps): 20 s on 4 vCPUs (Intel Xeon).", "r²SCAN single point with band energies (8 atoms, 640 k-points, bands at 209 k-points): 35 s on 4 vCPUs (Intel Xeon).", "Together these used 9.3 vCPU-minutes."]}}